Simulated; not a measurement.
{"formula": "Li2BeSiO4", "space_group": "Pc", "property": "Seebeck coefficient against doping and temperature", "of": {"carriers": "electrons"}, "method": {"name": "Boltzmann equation at a constant relaxation time, on r²SCAN's bands with spin–orbit coupling", "program": "The DFT code and BoltzTraP2 26.3.1", "known_error": "In our only tests with gaps over 1 eV in r²SCAN, on three oxides and TiCoSb, whose gaps reach 2.2 eV, it fell short of all 14 measured coefficients, typically by a third."}, "notes": ["BoltzTraP2 interpolated the bands from 240 k-points that symmetry leaves distinct, and misses further points near the edges by about 1 meV.", "Each mass is that of one parabolic band with as many electrons and the same conductivity or Seebeck coefficient.", "The values without an axis are for grains of all orientations side by side. In so low a symmetry the axes are the conductivity's principal ones, which are found anew at each doping and temperature.", "While one sign of carrier conducts, the coefficient depends on how the relaxation time changes with energy, and not on its length. The second set of values has scattering in proportion to the density of states, which in doped crystals missed measurements by more, nearly always falling short, and sometimes had the wrong sign.", "The highest power factor is sought among the dopings of 10¹⁷ to 10²¹ per cm³ that give the coefficient the carriers' own sign, and leave the Fermi level within 0.5 eV of the gap.", "Doping only moves the Fermi level in the static crystal's bands, which is crude at 10²¹ per cm³. Phonon drag and polarons are left out, and whether the crystal can be so doped or so heated isn't calculated.", "The remaining notes are on the crystal's structure and ground state.", "The gap in r²SCAN is typically 20 to 30% too narrow, by our tests."], "caution": "Some of these results are doubtful; see the notes after them.", "values": {"net_doping_per_cm3": [1e+18, 1e+19, 1e+20, 1e+21], "seebeck_coefficient_microvolt_per_K": {"300 K": [-420, -228, -77, null], "600 K": [-510, -314, -137, null], "900 K": [-564, -367, -181, null]}, "seebeck_coefficient_with_scattering_by_density_of_states_microvolt_per_K": {"300 K": [-370, -184, -51, null], "600 K": [-462, -267, -98, null], "900 K": [-514, -317, -136, null]}, "seebeck_coefficient_by_axis_microvolt_per_K": {"best conducting": {"300 K": [-420, -228, -77, null], "600 K": [-511, -315, -137, null], "900 K": [-564, -367, -181, null]}, "second": {"300 K": [-420, -228, -77, null], "600 K": [-510, -314, -136, null], "900 K": [-564, -366, -180, null]}, "third": {"300 K": [-420, -228, -77, null], "600 K": [-511, -315, -137, null], "900 K": [-564, -367, -181, null]}}, "conductivity_over_relaxation_time_1e18_per_ohm_m_s": {"300 K": [0.049, 0.49, 4.7, null], "600 K": [0.048, 0.47, 4.6, null], "900 K": [0.046, 0.46, 4.5, null]}, "conductivity_over_relaxation_time_by_axis_1e18_per_ohm_m_s": {"best conducting": {"300 K": [0.05, 0.5, 4.8, null], "600 K": [0.048, 0.48, 4.7, null], "900 K": [0.047, 0.47, 4.6, null]}, "second": {"300 K": [0.049, 0.49, 4.7, null], "600 K": [0.047, 0.47, 4.6, null], "900 K": [0.046, 0.46, 4.5, null]}, "third": {"300 K": [0.048, 0.48, 4.6, null], "600 K": [0.047, 0.47, 4.6, null], "900 K": [0.046, 0.45, 4.5, null]}}, "fermi_level_above_the_conduction_band_bottom_eV": {"300 K": [-0.06, 0.01, 0.13, null], "600 K": [-0.18, -0.05, 0.12, null], "900 K": [-0.31, -0.13, 0.09, null]}, "conductivity_mass_in_electron_masses": {"300 K": [0.58, 0.58, 0.6, null], "600 K": [0.59, 0.59, 0.61, null], "900 K": [0.61, 0.61, 0.62, null]}, "seebeck_mass_in_electron_masses": {"300 K": [0.57, 0.57, 0.57, null], "600 K": [0.57, 0.57, 0.58, null], "900 K": [0.58, 0.58, 0.58, null]}, "highest_power_factor_over_relaxation_time_1e10_W_per_m_K2_s": {"300 K": 3.1, "600 K": 8.6, "900 K": 16}, "doping_at_that_power_factor_per_cm3": {"300 K": 4e+19, "600 K": 1e+20, "900 K": 2e+20}, "seebeck_coefficient_at_that_power_factor_microvolt_per_K": {"300 K": -130, "600 K": -132, "900 K": -135}, "gap_of_these_bands_eV": 6.92}, "structure": {"cell": {"a": 4.691, "b": 4.933, "c": 7.675, "beta": 127.68}, "sites": [["Li", "2a", 0, 0.1649, 0], ["Li", "2a", 0.2525, 0.3243, 0.7523], ["Be", "2a", 0.5118, 0.1792, 0.5012], ["Si", "2a", 0.7609, 0.3209, 0.2501], ["O", "2a", 0.1371, 0.3006, 0.2805], ["O", "2a", 0.4536, 0.1423, 0.0341], ["O", "2a", 0.6398, 0.361, 0.7197], ["O", "2a", 0.8272, 0.1995, 0.4697]], "relaxed_in": "r²SCAN", "starting_structure": "a calculated one from the Materials Project"}, "ground_state": {"method": "r²SCAN", "program": "dft", "energy_above_hull_meV_per_atom": 0, "magnetic_order": "none"}, "notes_on_the_results": {"notes": ["The bands have a gap of 6.92 eV, against a gap of 6.92 eV without spin–orbit coupling.", "Within 0.3 eV of their bottom, the conduction bands have minima at Γ (one valley).", "A null Seebeck coefficient at one doping is where the Fermi level would lie over 0.5 eV beyond the gap, which wasn't calculated."]}, "run_times": {"this_property": ["r²SCAN+SOC single point with band energies, 3 runs (16 atoms, 72 k-points): from 14 s (bands at 42 k-points) to 24 s (bands at 152 k-points) on 16 vCPUs (AMD EPYC), summing to 53 s.", "BoltzTraP2, band interpolation and Boltzmann transport (16 atoms, 20 bands, 240 irreducible k-points): 11 s on 4 vCPUs (AMD EPYC).", "BoltzTraP2, band interpolation and search for valleys (16 atoms, 20 bands, 240 irreducible k-points): 4 s on 4 vCPUs (AMD EPYC).", "Together these used 15 vCPU-minutes."]}}